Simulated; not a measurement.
{"formula": "ScNiGa2", "space_group": "Cmcm", "property": "surface energy and work function", "of": {"face": "(0 2 1)", "termination": "Sc, with Ga at 0.66 Å beneath it as cut"}, "method": {"name": "r²SCAN on a slab", "program": "dft", "known_error": "In our r²SCAN tests, work functions were 0.2 eV too low on average and up to 0.7 (37 faces of 16 crystals), and five elements' mean surface energies within 21% of measurement; compounds' are untested."}, "notes": ["The slab has no spin, so any moment that Ni would take up at the face is left out.", "The surface stress is rough: in our test on one face of a metal, it went from 0.8 to 1.9 N/m with the mesh and the thickness.", "The cut breaks 25.0 Sc–Ga (2.84 to 3.02 Å), 12.5 Sc–Ni (2.89 Å), 9.4 Ga–Ga (2.71 to 2.99 Å), 6.2 Ni–Ga (2.43 Å) and 3.1 Sc–Sc (3.51 Å) bonds per nm², for the two new faces together.", "The slab is bare and stoichiometric. A learned potential (PET-OMat) chose its cut and starting positions, from which r²SCAN relaxed it. A reconstruction may have been missed, and no other thickness was tried."], "values": {"surface_energy_J_per_m2": 1.62, "work_function_eV": 3.93, "tensile_surface_stress_averaged_over_directions_N_per_m": 1.8, "outer_atoms_move_out_from_slab_middle_A": {"Sc": -0.2}}, "structure": {"cell": {"a": 4.007, "b": 9.518, "c": 6.415}, "sites": [["Sc", "4c", 0, 0.0749, 0.25], ["Ni", "4c", 0, 0.7931, 0.25], ["Ga", "8f", 0, 0.3619, 0.0504]], "relaxed_in": "r²SCAN", "starting_structure": "a measured one from the Crystallography Open Database", "slab": {"atoms": 24, "thickness_A": 11.5, "surface_cell": {"a": 4.01, "b": 8.24, "gamma": 75.9}}}, "ground_state": {"method": "r²SCAN", "program": "dft", "energy_above_hull_meV_per_atom": 0, "magnetic_order": "none"}, "run_times": {"this_property": ["The learned potential PET-OMat, first guess at the structure, which DFT may not use (8 atoms): 9 s on 4 vCPUs (Intel Xeon).", "The learned potential PET-OMat, screening and relaxations of candidate slabs, 3 runs (at most 112 atoms): from 25 s (1 face) to 2.3 min (13 faces) on 16 vCPUs, summing to 3.2 min.", "r²SCAN relaxation in a fixed cell, 3 runs (cell with vacuum): from 20 s (16 atoms, 81 k-points, 5 steps) to 33 s (24 atoms, 45 k-points, 4 steps) on 16 vCPUs (AMD EPYC), summing to 79 s.", "r²SCAN single point, 5 runs: from 11 s (8 atoms, 1,764 k-points) to 43 s (24 atoms, 126 k-points, cell with vacuum) on 16 vCPUs (AMD EPYC), summing to 2.0 min.", "r²SCAN single point (24 atoms, 98 k-points, cell with vacuum): 3.3 min on 4 vCPUs (Intel Xeon Platinum 8259CL).", "Together these used 2.0 vCPU-hours.", "These runs were for 3 cuts of its faces together."]}}